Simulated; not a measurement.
{"film": "RuAl", "face": "RuAl(100)", "precursor": "RuF5", "co_reactants": ["Al(N(CH3)2)3", "H2"], "about": "A calculated cycle of thermal atomic layer deposition (ALD), in growth on one face of the film itself, so it says nothing of nucleation on another material. Its values are calculated, and use a measurement only where they say so. The precursor and the process may never have been tried, and volatility wasn't calculated. * marks an adsorbed species, (g) a gas and (s) a solid. Formulas show which atoms are joined, and no multiple bonds.", "caveat": "In rev-vdW-DF2's tests of this slab with Cl, CO and an adatom, a finer k-mesh than the energies' moved an energy of adsorption by up to 0.02 eV (0.9%), a wider cell (where the site was the same) by 0.02 eV (0.9%), and more held layers by 0.02 eV (1.2%), where the percentages are of those energies' mean size.", "series": ["Thermal ALD on RuAl(100) with Al(N(CH3)2)3 and then H2, in which the metal's precursor changes", "Thermal ALD on RuAl(100) from RuF5, in which the co-reactant changes", "Thermal ALD from RuF5 and Al(N(CH3)2)3 and then H2, in which the film or its face changes"], "conditions": "RuF5 at 10 Pa for 2 s, then Al(N(CH3)2)3 at 100 Pa for 10 s, then H2 at 100 Pa for 10 s, each followed by 5 s in vacuum. Single RuF5 units are in equilibrium with larger molecules, which are taken to land as such units with no barrier. Single Al(N(CH3)2)3 units are in equilibrium with larger molecules, which are taken to land as such units with no barrier.", "method": {"slab": "The slab was cut from the crystal at rev-vdW-DF2's lattice (a = 2.993 Å), and is 8.8 Å thick, with its lowest 57% of atoms held and Al outermost. In rev-vdW-DF2 it had the lowest surface energy of 8 endings of 5 low-index faces that aren't polar, each in its smallest cell, at chemical potentials midway between those of the film's equilibria with its two neighbouring solids.", "dft": "Plane-wave PAW DFT in our DFT code. Each adsorbed fragment and each step was calculated alone on a slab about 11 to 14 Å wide. Learned potentials proposed poses and paths, and rev-vdW-DF2 gave the structures and the adsorbates' harmonic vibrations. r²SCAN+rVV10, optB88-vdW and RPBE are single points on those. optB88-vdW is close kin to rev-vdW-DF2, so their agreement shows little. RPBE has no dispersion, and can leave a molecule unbound on those structures, which acts as a false barrier to its landing, so its kinetics means little for bulky precursors.", "network": "The steps were listed by rule: the loss of each ligand, the scissions of small fragments, chosen transfers of H and of ligands, and the ways to volatile products. A step outside that list may be faster. A metal complex or silane that any of our cycles doses is taken only in the pose in which it lands, even where a step makes it on the face. Some have a form that is lower by 0.2 to about 2 eV, so such a step can be far too slow. A larger ligand breaks down only by the one or two routes that a rough search with the learned potential PET-MAD found easiest, and takes H in one order. That choice matters: for one Ru precursor, adding other cycles' carbon fragments cut the growth 7 to 600 times, and the precursor's own deposition thousands of times. The co-reactant by itself runs on all this cycle's steps, which depend on the precursor's ligands, so its own deposit, and whether growth counts as self-limited, can differ greatly between cycles on one face.", "rates": "Harmonic transition-state theory, on the adsorbates' own modes less a saddle's lowest, with those under 50 cm⁻¹ raised to that, and ideal gases with their full entropy. There's no tunnelling, and equivalent paths count once. Diffusion and a molecule's landing in its adsorbed state are assumed to have no barrier. An atom joins or leaves a solid, with no barrier, as a bare adatom. On a flat face a lone one usually lies well above the solid, so the last ligand may leave more easily at a real step or island. A metal atom can also do so with one of the face's O, as at a kink, and in a further run with one halogen. Either can give etching, which may or may not be real. Where DFT's layers of a compound film's own elements, or of Al or Zn, gather into islands, atoms also pass straight between those and the solids, which can speed etching as well as growth, though a step's values are a lone adatom's. Other atoms first have to leave theirs.", "simulation": "Our own mean-field rate equations, with 15 sites a nm² and nothing fitted to measurements, ran from the clean face for up to 100 cycles. Residues can go on building up for thousands, so even a growth that isn't marked as still changing may later fall, or stop. By-products never return, one with a metal, Si or B but no C or H leaves no faster than its vapour pressure in that functional allows (where it isn't also a reactant, and the calculated solids and 100 Pa of O2 can make it up; RPBE's is often many powers of ten above the others', and can give false etching), and the face keeps its structure. In a cycle, residues stay on top and block the face, and a solid that their chemical potentials favour is only noted. The precursor was also run by itself, on the steps that all its cycles on this face share, and once more with its metal's carbides, nitrides, oxides and phosphides free to grow and one atomic layer of the film within reach. Any carbon of its own can also become graphite, with no barrier, in a third such run, and in no other. In those three its own O, and its N except on a nitride, are crowded as its other fragments are. No other solid has a surface of its own, so the model can miss the growth of an oxide that ends a real window. The cycles ended sooner only where they repeated exactly, or were very slow to integrate. Any others are marked as still changing if their deposit varied by over 5% plus 0.005 atoms a nm² in the last 30, unless they swing. A swing's mean can depend on the time steps. The metal and each calculated compound of the film's two elements can grow, with no barrier to nucleation or to mixing, though a bare metal atom reaches a compound only through its pure solid, and one atomic layer of the earlier film can react in each cycle, or in the whole of a reactant's run by itself. Many windows rest on that depth. Bare foreign adatoms that are under 1e-20 a site name no solid, unless the face also holds islands of them, or bare carbon chains. A gas whose solids weren't calculated is assumed to have another halide's vapour pressure: RuF3 takes RhF3's and RuF4 takes RhF4's. In rev-vdW-DF2 at 300 °C, 37 pairs of one metal's like chlorides, bromides and iodides, of which at least one was under 100 Pa, differed by a mean 0.8 powers of ten (6% of the free energy of vaporisation), and Mo's and Rh's fluorides by up to 4.", "crowding": "A fragment's binding weakens as in DFT's layers of it, or of one with the same two or more atoms other than H, and steeply beyond the densest, which a small cell can make too sharp for a large ligand. Any other, and NH3, is raised by the layer's spreading pressure times its van der Waals footprint, and if it's volatile by at most its binding. Any attraction in DFT's layers is left out, unless single atoms gather into islands. A gas with a calculated vapour pressure counts as volatile above 1e-4 Pa, a sharp switch that can itself start or stop the growth. Only this cycle's own layers lend their curves, so another cycle on this face may crowd the same fragment differently. A molecule that may lie on top of the layer takes almost no room, so one that evaporates slowly can pile up past a layer. A metal complex's saddle is raised as its reactants are, and any other by the mean of its two sides. There are no hydrogen bonds between unlike species, so NH3 and H2O are hindered too much. In 5678 of our rev-vdW-DF2 calculations of a fragment or a saddle in a layer of another, made after this rule was chosen, the mean rise was 0.52 eV, and 0.80 eV by this rule, whose mean error was 0.50 eV (77% of the rises' mean size). 40% of those layers were of O, CO, Cl or F, and 75% on pure metals. A full layer can jam, since a step's products need their whole size in it, which can give a false lack of growth. Growth can be very sensitive to those sizes: making one residue 7% smaller cut one cycle's a hundredfold, and giving fragments that differ only in H their own sizes, in place of one, moved some onsets by over 200 K, in several functionals alike. The model also assumes that H crowds only H, that bare metal atoms crowd only each other, that a co-reactant's own O, N, halogen, Si, B, Al or Zn species crowd only each other (but for O beside a halide or oxide precursor), and that all the rest crowd each other. In DFT's layers those groups do crowd each other. The assumption stands in for a real layer's defects and for reactions on top of it, so the groups' amounts can add up to more than a real face holds. One further run has a single group. Where a layer was calculated in two cells, and its lone fragment binds more strongly in the wider one than in the narrower, that gain is left out, as is any smaller repulsion."}, "checks_against_measurements": ["This model missed our pass mark against published processes (70% of each outcome right, and temperatures within 50 K, better than guessing their median and 75% in order). So did an earlier version, whose cases guided its changes. It ran at its own doses, on flat faces, and is fitted to no case, but wasn't built blind to any. Growth counted, self-limited or not, at any temperature that the paper tried, unless one foreign solid stayed favoured. The figures are rev-vdW-DF2's. Its new cases are too few for a pass. Of 6 processes that grew the metal, it grew it in 3, but all of those are just old cases with one more dose. In 6 that grew an oxide or a nitride, it grew no metal, but nothing else either. For 7 precursors, its temperatures of decomposition were a mean 219 K from the published ones (42% of the absolute temperature; +162 K with its sign), or 120 K (23%; +40 K) if their carbon can become graphite, against 85 K for guessing their median. Many of the published ones are only upper bounds, and one is disputed. On the old cases, which are no test of the changes, it grew the metal in 19 of the 24 that did (RPBE in 4, and rev-vdW-DF2 in 2 if every adsorbate crowds every other), and wrongly in 3 of the 11 that didn't. It was off by 78 K (16%; +58 K) in 18 lowest reported temperatures of growth, against 47 K for guessing, and by 267 K (50%; +255 K) in 8 of decomposition, or 126 K (24%; +37 K) with graphite, against 86 K. Temperatures outside 50 to 650 °C count as those ends, and without graphite 9 of the 15 precursors didn't decompose below 650 °C. Most of the processes that grew the metal burn the ligands of Ru, Rh or Ir, and none confirms the model's growth from a chloride, or of a silicide or an aluminide.", "Against the tabulated enthalpies of 26 whole reactions of 12 precursors (halides, carbonyls and RuO₄), for each molecule of precursor, the mean absolute error was 1.57 eV (47% of the mean size) in rev-vdW-DF2, 1.59 (47%) in r²SCAN+rVV10, 1.94 (57%) in optB88-vdW and 1.76 (52%) in RPBE. Every one was too far uphill in every method, so the methods' spread doesn't show this error. VASP repeated three of them in all but RPBE, and was a further 0.05 to 0.36 eV uphill (2% to 13% of the error). In rev-vdW-DF2, 93 differences between them of over 0.3 eV (5.1 on average) were 15% off, and 95% had the right sign. So rev-vdW-DF2 missed our pass mark (0.5 eV and 15%). For 3 that burn two precursors' ligands, the mean absolute error was 5.53 eV (8.9% of the mean size) in rev-vdW-DF2, 4.46 (7.1%) in r²SCAN+rVV10, 5.67 (9.1%) in optB88-vdW and 4.88 (7.8%) in RPBE. So rev-vdW-DF2 missed our pass mark (the same).", "Against 15 barriers of small molecules on Ru, Rh, Ir and NiAl, derived from measurements (three are those of functionals that match molecular beams, one of them RPBE), the mean absolute error was 0.41 eV (46% of the mean size) in rev-vdW-DF2, 0.50 (55%) in r²SCAN+rVV10, 0.35 (39%) in optB88-vdW and 0.16 (18%) in RPBE. On average rev-vdW-DF2 put the 7 from the gas 0.56 eV (77%) too low, the 5 splittings on the surface 0.29 eV (31%) too low and the 3 recombinations 0.28 eV (22%) too high. In rev-vdW-DF2, 29 differences between them of over 0.2 eV (0.87 on average) were 58% off, and 86% had the right sign. So rev-vdW-DF2 missed our pass mark (0.2 eV and 25%, with differences under 50% off and 85% right in sign). RPBE met it. Trends between faces are barely tested. No measured case had a halogen, a precursor or a large ligand, or was on Mo or a silicide.", "Against 9 binding energies of H, O and small molecules on Ru, Rh and Ir, derived from measurements, the mean absolute error was 0.33 eV (29% of the mean size) in rev-vdW-DF2, 0.49 (43%) in r²SCAN+rVV10, 0.33 (29%) in optB88-vdW and 0.29 (25%) in RPBE. In rev-vdW-DF2, all of them were too strong. RPBE's error is mostly that of NH₃ and two alkanes, which it binds too weakly or not at all. In rev-vdW-DF2, 7 differences between them of over 0.2 eV (0.61 on average) were 25% off, and 100% had the right sign. So rev-vdW-DF2 missed our pass mark (0.2 eV and 25%, with differences under 50% off and 85% right in sign). Trends between faces are barely tested. No measured case had a halogen, a precursor or a large ligand, or was on Mo or a compound."], "this_network": {"fragments": 69, "steps": {"with a saddle": 107, "with no saddle on their lowest proposed path": 1, "with an estimated top": 1, "dropped, since a fragment of theirs falls apart by itself": 4}, "layers": 16}, "how_steps_are_given": "All are for the bare face, and count from reactants that lie apart, so crowding changes them. A rate is the constant times each reactant's coverage, and a landing's is for one site at its dose's pressure. The lists of fastest steps rank only scissions, chosen transfers and desorption, and not additions or most other reverse steps, which may be faster.", "cycle": {"simulation": "rev-vdW-DF2's at 400 °C", "outcome": "the cycles deposit an excess of the co-reactant's metal, off the film's composition; a dose converts or removes nearly all of the main solid within reach, so the amounts may depend on that assumed depth; the co-reactant by itself, from the clean face, goes on depositing its own metal", "doubt": "On a real face they may stay, or react in another way.", "route": "One closed route along that cycle's net flows, for one unit of RuAl6. Others run beside it, so its net reaction needn't be the balance. On balance this route takes up no H2.", "net": {"reaction": "11/2 [Al(N(CH3)2)3]2(g) + RuF5(g) → RuAl6(s) + 5 Al(N(CH3)2)2F(g) + 23/2 HN(CH3)2(g) + 23/2 CH3NCH2(g)", "electronic energy, and free energy at 200, 300 and 400 °C with each gas at 1 bar, in eV": {"rev-vdW-DF2": [16.45, -3.05, -6.8, -10.53], "r²SCAN+rVV10": [18.92, -0.58, -4.34, -8.06], "optB88-vdW": [18.75, -0.75, -4.51, -8.23], "RPBE": [5.56, -13.93, -17.69, -21.41]}, "by_other_methods": {"about": "Enthalpy at 298 K, partly from measurement. The gases and the solid's free atoms are in each method, in Gaussians, with rev-vdW-DF2's vibrations. It has no spin–orbit coupling, whose lowering of a heavy atom would put deposition further downhill. No rate or simulation uses it. Against the tabulated enthalpies of 12 reductions of gaseous halides and oxides by H₂, the mean absolute error was 0.46 eV (20% of the mean size) in ωB97M-V, 0.55 (23%) in ωB97M(2) and 0.35 (15%) in CCSD(T). So ωB97M-V missed our pass mark (0.5 eV and 15%). On the 26 reactions by which the slabs' methods were checked, the mean absolute error was 0.72 eV (21% of the mean size) in ωB97M-V, 0.85 (25%) in ωB97M(2) and 0.32 (9.4%) in CCSD(T). On the 3 that burn ligands, the mean absolute error was 1.68 eV (2.7% of the mean size) in ωB97M-V, 1.68 (2.7%) in ωB97M(2) and 0.32 (2.1%) in CCSD(T) (on the 1 that gave a value). No scored case had Rh or Ir.", "enthalpy_at_25_°C_eV": {"ωB97M-V": 16.94, "ωB97M(2)": 16.61}}}, "doses": [{"dose": "RuF5", "sum": "RuF5(g) → Ru(s) + 5 F*", "steps": [{"step": "RuF5(g) → RuF5*", "rev-vdW-DF2": [-8.92, 0.0, 1.9, 3.3, 3.7], "r²SCAN+rVV10": [-9.21, 0.0, 0.1, 2.0, 3.2], "optB88-vdW": [-9.2, 0.0, 1.5, 3.7], "RPBE": [-7.77, 0.0, 3.8, 3.7, 3.7]}, {"step": "RuF5* → RuF4* + F*, with no saddle by assumption", "note": "Many starts of RuF5* fell apart as they relaxed on the learned potential PET-MAD, so the simulation lets it split and rejoin with no saddle, beside any path that has one. DFT didn't test that.", "reaction_energy_eV": {"rev-vdW-DF2": -1.83, "r²SCAN+rVV10": -1.8, "optB88-vdW": -1.89, "RPBE": -1.83}}, {"step": "RuF4* → RuF3* + F*", "note": "In DFT further bonds parted beyond its top.", "rev-vdW-DF2": [0.14, 0.64, 6.9, 8.1, 8.9], "r²SCAN+rVV10": [0.58, 0.75, 5.8, 7.2, 8.1], "optB88-vdW": [0.16, 0.61, 7.3, 8.4, 9.2], "RPBE": [-0.15, 0.47, 8.8, 9.6, 10.2], "bonds_at_the_saddle": "Ru–F 2.86 Å", "log10_prefactor": 13.8}, {"step": "RuF3* → RuF2* + F*", "note": "Its lowest proposed path had no saddle. Any further barrier is the height of a pose on that path over the lowest one.", "rev-vdW-DF2": [-1.26, 0.0, 13.0, 13.1, 13.1], "r²SCAN+rVV10": [-1.24, 0.0, 13.0, 13.1, 13.1], "optB88-vdW": [-1.32, 0.0, 13.0, 13.1, 13.1], "RPBE": [-1.26, 0.0, 13.0, 13.1, 13.1], "log10_prefactor": 13.1}, {"step": "RuF2* → RuF* + F*", "rev-vdW-DF2": [-0.41, 0.2, 11.2, 11.6, 11.8], "r²SCAN+rVV10": [-0.04, 0.26, 10.6, 11.1, 11.4], "optB88-vdW": [-0.4, 0.17, 11.6, 11.9, 12.1], "RPBE": [-0.69, 0.09, 12.4, 12.6, 12.7], "bonds_at_the_saddle": "Ru–F 3.27 Å", "log10_prefactor": 13.3}, {"step": "RuF* → Ru* + F*", "rev-vdW-DF2": [-0.77, 0.0, 12.4, 12.4, 12.4], "r²SCAN+rVV10": [-0.74, 0.05, 11.9, 11.9, 12.0], "optB88-vdW": [-0.84, 0.0, 13.0, 12.9, 12.8], "RPBE": [-0.73, 0.09, 11.4, 11.5, 11.7], "bonds_at_the_saddle": "Ru–F 3.14 Å", "log10_prefactor": 12.4}, {"step": "Ru* → Ru(s)", "reaction_energy_eV": {"rev-vdW-DF2": -1.54, "r²SCAN+rVV10": -1.83, "optB88-vdW": -1.37, "RPBE": -1.11}}]}, {"dose": "Al(N(CH3)2)3", "sum": "Ru(s) + 11/2 [Al(N(CH3)2)3]2(g) + 5 F* → RuAl6(s) + 5 Al(N(CH3)2)2F(g) + 23/2 HN(CH3)2(g) + 23/2 CH3NCH2(g)", "steps": [{"step": "[Al(N(CH3)2)3]2(g) → 2 Al(N(CH3)2)3*", "times": "11/2", "rev-vdW-DF2": [-4.02, 0.0, 4.7, 4.6, 4.3], "r²SCAN+rVV10": [-4.12, 0.0, 4.7, 4.6, 4.5], "optB88-vdW": [-4.07, 0.0, 4.7, 4.6, 4.5], "RPBE": [-1.45, 0.0, -0.3, -1.7, -2.7]}, {"step": "Al(N(CH3)2)3* → Al(N(CH3)2)2* + N(CH3)2*", "times": "6", "rev-vdW-DF2": [0.3, 0.8, 5.1, 6.5, 7.5], "r²SCAN+rVV10": [0.52, 0.93, 3.7, 5.4, 6.6], "optB88-vdW": [0.36, 0.78, 5.2, 6.6, 7.6], "RPBE": [0.12, 0.64, 6.7, 7.9, 8.7], "bonds_at_the_saddle": "Al–N 3.14 Å", "log10_prefactor": 13.5}, {"step": "Al(N(CH3)2)3* + F* → Al(N(CH3)2)3F*", "times": "5", "rev-vdW-DF2": [-0.24, 0.31, 9.0, 9.6, 10.0], "r²SCAN+rVV10": [-0.34, 0.22, 9.9, 10.4, 10.7], "optB88-vdW": [-0.23, 0.31, 9.0, 9.6, 10.0], "RPBE": [0.08, 0.46, 7.4, 8.3, 8.9], "bonds_at_the_saddle": "Al–F 2.46 Å", "log10_prefactor": 12.4}, {"step": "Al(N(CH3)2)3F* → Al(N(CH3)2)2F* + N(CH3)2*", "times": "5", "rev-vdW-DF2": [-0.35, 0.55, 7.6, 8.5, 9.2], "r²SCAN+rVV10": [-0.33, 0.6, 7.1, 8.1, 8.8], "optB88-vdW": [-0.3, 0.55, 7.6, 8.5, 9.2], "RPBE": [-0.66, 0.51, 8.0, 8.9, 9.5], "bonds_at_the_saddle": "Al–N 2.81 Å", "log10_prefactor": 13.3}, {"step": "Al(N(CH3)2)2F* → Al(N(CH3)2)2F(g)", "times": "5", "rev-vdW-DF2": [3.42, 3.42, -15.4, -9.2, -4.8], "r²SCAN+rVV10": [3.71, 3.71, -18.4, -11.7, -7.0], "optB88-vdW": [3.48, 3.48, -16.0, -9.7, -5.3], "RPBE": [1.93, 1.93, 0.5, 3.9, 6.3], "log10_prefactor": 20.9}, {"step": "Al(N(CH3)2)2* → Al(N(CH3)2)* + N(CH3)2*", "times": "6", "rev-vdW-DF2": [0.53, 0.94, 3.6, 5.3, 6.5], "r²SCAN+rVV10": [0.81, 1.16, 1.3, 3.4, 4.9], "optB88-vdW": [0.52, 0.92, 3.8, 5.5, 6.6], "RPBE": [0.42, 0.98, 3.2, 5.0, 6.2], "bonds_at_the_saddle": "Al–N 3.14 Å", "log10_prefactor": 13.6}, {"step": "Al(N(CH3)2)* → Al* + N(CH3)2*", "times": "6", "rev-vdW-DF2": [0.43, 0.9, 4.3, 5.9, 7.0], "r²SCAN+rVV10": [0.58, 1.13, 1.7, 3.8, 5.2], "optB88-vdW": [0.41, 0.83, 5.0, 6.5, 7.5], "RPBE": [0.29, 0.84, 4.9, 6.4, 7.4], "bonds_at_the_saddle": "Al–N 3.46 Å", "log10_prefactor": 13.7}, {"step": "N(CH3)2* → CH3NCH2* + H*", "times": "23/2", "rev-vdW-DF2": [0.45, 2.4, 4.3, 5.7], "r²SCAN+rVV10": [0.68, 1.28, 1.3, 3.5, 5.0], "optB88-vdW": [0.35, 1.17, 2.5, 4.5, 5.8], "RPBE": [0.45, 1.16, 2.6, 4.5, 5.9], "bonds_at_the_saddle": "C–H 1.85 Å", "log10_prefactor": 14.7}, {"step": "N(CH3)2* + H* → HN(CH3)2*", "times": "23/2", "rev-vdW-DF2": [0.11, 1.08, 2.7, 4.7, 6.1], "r²SCAN+rVV10": [-0.16, 0.91, 4.5, 6.2, 7.3], "optB88-vdW": [0.22, 1.23, 1.2, 3.4, 5.0], "RPBE": [0.08, 1.16, 1.9, 4.0, 5.5], "bonds_at_the_saddle": "N–H 1.48 Å", "log10_prefactor": 14.2}, {"step": "HN(CH3)2* → HN(CH3)2(g)", "times": "23/2", "rev-vdW-DF2": [1.14, 1.14, 5.8, 7.7, 9.0], "r²SCAN+rVV10": [1.22, 1.22, 5.0, 7.0, 8.4], "optB88-vdW": [5.4, 7.4, 8.7], "RPBE": [0.47, 0.47, 12.9, 13.1, 13.1], "log10_prefactor": 17.7}, {"step": "CH3NCH2* → CH3NCH2(g)", "times": "23/2", "rev-vdW-DF2": [1.63, 1.63, 1.0, 3.9, 5.9], "r²SCAN+rVV10": [1.56, 1.56, 1.7, 4.5, 6.4], "optB88-vdW": [1.72, 1.72, 0.0, 5.2], "RPBE": [0.91, 0.91, 8.7, 10.2, 11.3], "log10_prefactor": 18.2}, {"step": "4/13 Ru(s) + Al* → 1/13 Ru4Al13(s)", "times": "13/4", "reaction_energy_eV": {"rev-vdW-DF2": -1.43, "r²SCAN+rVV10": -1.78, "optB88-vdW": -1.38, "RPBE": -1.39}}, {"step": "1/11 Ru4Al13(s) + Al* → 4/11 RuAl6(s)", "times": "11/4", "reaction_energy_eV": {"rev-vdW-DF2": -0.8, "r²SCAN+rVV10": -1.06, "optB88-vdW": -0.71, "RPBE": -0.76}}]}]}, "competing_reactions": {"fastest_steps_of_each_reactant_and_ligand": {"RuF5*": [{"step": "RuF5* → RuF4* + F*, with no saddle by assumption", "values": "as above"}, {"step": "Al(N(CH3)2)3* + RuF5* → Al(N(CH3)2)3F* + RuF4*", "note": "In DFT further bonds parted beyond its top.", "rev-vdW-DF2": [-2.07, 0.12, 11.0, 11.3, 11.5], "r²SCAN+rVV10": [-2.14, 0.01, 12.2, 12.3, 12.3], "optB88-vdW": [-2.11, 0.07, 11.6, 11.7, 11.9], "RPBE": [-1.75, 0.42, 7.9, 8.7, 9.3], "bonds_at_the_saddle": "Ru–F 2.23 Å, Al–F 2.09 Å", "log10_prefactor": 12.4}, {"step": "RuF5* + Al* → RuF4* + AlF*", "note": "Its top is the highest of several saddles.", "rev-vdW-DF2": [-1.86, 0.32, 9.3, 9.9, 10.3], "r²SCAN+rVV10": [-1.92, 0.42, 8.2, 9.0, 9.5], "optB88-vdW": [-1.91, 0.28, 9.7, 10.2, 10.6], "RPBE": [-1.69, 0.49, 7.5, 8.4, 9.0], "bonds_at_the_saddle": "Ru–F 1.92 Å, F–Al 4.93 Å", "log10_prefactor": 12.7}, {"step": "RuF5* → RuF5(g)", "rev-vdW-DF2": [8.92, 8.92, -75.6, -59.2, -47.7], "r²SCAN+rVV10": [9.21, 9.21, -78.7, -61.8, -49.9], "optB88-vdW": [9.2, 9.2, -78.6, -61.7, -49.8], "RPBE": [7.77, 7.77, -63.4, -49.1, -39.1], "log10_prefactor": 19.2}], "Al(N(CH3)2)3*": [{"step": "Al(N(CH3)2)3* + RuF5* → Al(N(CH3)2)3F* + RuF4*", "values": "as above"}, {"step": "Al(N(CH3)2)3* → Al(N(CH3)2)2* + N(CH3)2*", "values": "as above"}, {"step": "Al(N(CH3)2)3* → Al(N(CH3)2)3(g)", "rev-vdW-DF2": [2.96, 2.96, -10.9, -5.5, -1.8], "r²SCAN+rVV10": [3.12, 3.12, -12.6, -6.9, -3.0], "optB88-vdW": [3.05, 3.05, -11.9, -6.4, -2.5], "RPBE": [1.15, 1.15, 8.4, 10.4, 11.7], "log10_prefactor": 20.5}], "H2*": [{"step": "H2* → H2(g)", "rev-vdW-DF2": [0.05, 0.05, 11.7, 11.7, 11.6], "r²SCAN+rVV10": [0.04, 0.04, 11.8, 11.7, 11.6], "optB88-vdW": [0.06, 0.06, 11.6, 11.6, 11.5], "RPBE": [-0.01, 0.0, 12.3, 12.1, 12.0], "log10_prefactor": 12.1}, {"step": "H2* → 2 H*", "rev-vdW-DF2": [-0.34, 0.86, 1.5, 2.9, 3.9], "r²SCAN+rVV10": [-0.15, 0.84, 1.6, 3.0, 4.0], "optB88-vdW": [-0.44, 0.91, 0.9, 2.4, 3.4], "RPBE": [-0.33, 0.98, 0.2, 1.8, 3.0], "bonds_at_the_saddle": "H–H 1.11 Å", "log10_prefactor": 10.4}, {"step": "H2* + F* → HF* + H*", "rev-vdW-DF2": [1.57, 1.57, -6.1, -1.2], "r²SCAN+rVV10": [1.65, 1.65, -6.9, -3.8, -1.6], "optB88-vdW": [1.66, 1.66, -7.0, -3.8, -1.9], "RPBE": [1.55, 1.55, -6.4, -3.7, -1.8], "bonds_at_the_saddle": "H–H 1.26 Å, H–F 1.06 Å", "log10_prefactor": 10.7}], "N(CH3)2*": [{"step": "N(CH3)2* → CH3NCH2* + H*", "values": "as above"}]}, "the_precursor_alone": {"gases_given_off_less_taken_up_per_nm2": {"RuF5(g)": -11, "RuF4(g)": 8.4, "[RuF5]2(g)": -0.094, "AlF3(g)": 0.075}, "left_on_each_nm2": {"F*": 14}, "doubt": "On a real face they may stay, or react in another way.", "one_of_its_routes": "RuF5(g) → RuF4(g) + F*", "steps": [{"step": "RuF5(g) → RuF5*", "values": "as above"}, {"step": "RuF5* → RuF4* + F*, with no saddle by assumption", "values": "as above"}, {"step": "RuF4* → RuF4(g)", "rev-vdW-DF2": [8.38, 8.38, -69.5, -54.1, -43.3], "r²SCAN+rVV10": [8.49, 8.49, -70.6, -55.0, -44.1], "optB88-vdW": [8.62, 8.62, -72.0, -56.2, -45.1], "RPBE": [7.14, 7.14, -56.2, -43.1, -34.0], "log10_prefactor": 19.6}]}, "by_thermodynamics": {"RuF5": {"reaction": "10/3 RuAl(s) + [RuF5]2(g) → 10/3 AlF3(s) + 16/3 Ru(s)", "electronic energy, and free energy at 200, 300 and 400 °C with each gas at 1 bar, in eV": {"rev-vdW-DF2": [-24.64, -23.06, -22.75, -22.44], "r²SCAN+rVV10": [-25.3, -23.71, -23.4, -23.09], "optB88-vdW": [-25.5, -23.91, -23.61, -23.3], "RPBE": [-20.86, -19.27, -18.97, -18.65]}}, "Al(N(CH3)2)3": {"reaction": "4 RuAl(s) + [Al(N(CH3)2)3]2(g) → 6 AlN(s) + 4 Ru(s) + 3 C(s) + 9 CH4(g)", "electronic energy, and free energy at 200, 300 and 400 °C with each gas at 1 bar, in eV": {"rev-vdW-DF2": [-13.65, -18.98, -19.92, -20.84], "r²SCAN+rVV10": [-14.42, -19.75, -20.69, -21.61], "optB88-vdW": [-14.43, -19.76, -20.7, -21.62], "RPBE": [-12.83, -18.16, -19.1, -20.02]}}, "H2": "none"}}, "simulated_growth": {"about": "Simulated every 25 °C. Growth is the metal's atoms a nm² in the last cycle, and counts from 0.15. That deposit may then still be changing, by tenfold or more. What one reactant deposits otherwise is named at about that share, and etching is a net loss of the metal. Such rates assume an endless supply of gas. Self-limited growth needn't be saturated, since the cycle may clear the residues that stop a reactant by itself. A window is where growth is self-limited, the metal's share of the deposit is within 9 at.% of the film's, the precursor doesn't go on depositing with its residues, and no foreign solid is named. One is named only if it's favoured at the end of every dose (in unlimited growth, of the precursor's), among the elements and the incomplete set of compounds, nearly all binary, that were calculated. The face also has to hold over one atom a nm² of each of its foreign elements, even if only in whole ligands, so a solid may be favoured within a window too. Of several, the one that gains most for each of its atoms is named, though another may be more stable. Where the cycles swing, and no solid passes that test in all of them, one that passes it in over half of them is named. All four functionals put every checked deposition from a halide, a carbonyl or RuO4 too far uphill, by about half of its enthalpy's mean size, so a lack of growth, or etching, may be false even where they agree.", "doubt": "No calculated solid limits how fast AlH3 can leave, so that volatility is assumed. AlF or AlF3 or RuF4 (which is assumed to be as volatile as RhF4) leaves as fast as its vapour pressure in the model allows at 375 to 425 °C in rev-vdW-DF2; 150 to 175 and 475 to 650 °C in r²SCAN+rVV10; 150 to 175, 425 and 475 °C in optB88-vdW. That rate is an upper bound, and the pressure can be several powers of ten off, so any etching, onset or end of growth there is unsure. Near or below the simulated amounts of F*, DFT's layers rebuild the face or react, so their saturation is unsure, and a real face may go on reacting.", "rev-vdW-DF2": {"outcomes": {"50 to 200 °C": "no growth of RuAl, with solid C favoured", "225 to 300 °C": "no growth of RuAl, with solid C favoured; the co-reactant by itself, from the clean face, goes on depositing its own metal", "325 °C": "no growth of RuAl, with solid AlF3 favoured; the co-reactant by itself, from the clean face, goes on depositing its own metal", "350 to 375 °C": "no growth of RuAl, with solid C favoured; the co-reactant by itself, from the clean face, goes on depositing its own metal", "400 to 425 °C": "the cycles deposit an excess of the co-reactant's metal, off the film's composition; a dose converts or removes nearly all of the main solid within reach, so the amounts may depend on that assumed depth; the co-reactant by itself, from the clean face, goes on depositing its own metal", "450 to 650 °C": "growth, off the film's composition; the co-reactant by itself, from the clean face, goes on depositing its own metal"}, "°C": [100, 150, 250, 350], "Ru in a cycle": [0, 0, 0, 0, 0, 0, 5.9], "Al in a cycle": [0, 0, 0, 0, -0.035, 0, 1700], "Ru from the precursor alone": [0, 0, 0, 0, 0, 0, 0], "atoms from Al(N(CH3)2)3 alone, in one dose after a long exposure of the clean face": [0, 0.089, 0.098, 2.6, 71, 950, 9800], "still_changing_in_the_last_cycle": "325 °C", "where_the_film_loses_almost_only_Al,_which_can't_last": "275 to 300 °C", "at_375_°C_where_the_cycles_give_no_growth": {"left_on_each_nm2": {"F*": 16, "Al(N(CH3)2)3F*": 1.5, "Al(N(CH3)2)2F*": 0.06}, "most_limiting_step": "H2* → 2 H*, in the dose and purge of H2. Its barrier on the bare face is 0.86 eV. Made ten times faster both ways, it raises the growth a few cycles later from 0.0024 to 1.6, the most of 12 tried that pile up no residue."}}, "r²SCAN+rVV10": {"outcomes": {"50 to 75 °C": "no growth of RuAl, with solid AlF3 favoured", "100 to 300 °C": "no growth of RuAl, with solid C favoured", "325 to 400 °C": "no growth of RuAl, with solid C favoured; the co-reactant by itself, from the clean face, goes on depositing its own metal", "425 to 450 °C": "no growth of RuAl, with solid AlF3 favoured; the co-reactant by itself, from the clean face, goes on depositing its own metal", "475 to 500 °C": "growth, off the film's composition; the co-reactant by itself, from the clean face, goes on depositing its own metal", "525 to 650 °C": "the cycles deposit an excess of the co-reactant's metal, off the film's composition; a dose converts or removes nearly all of the main solid within reach, so the amounts may depend on that assumed depth; the co-reactant by itself, from the clean face, goes on depositing its own metal"}, "°C": [100, 150, 250, 350], "Ru in a cycle": [0, 0, 0, 0, 0, 0, 0], "Al in a cycle": [0, 0, 0, 0, 0, 0, -0.012], "Ru from the precursor alone": [0, 0, 0, 0, 0, 0, 0], "atoms from Al(N(CH3)2)3 alone, in one dose after a long exposure of the clean face": [0, 0, 0.0072, 0.071, 0.15, 54, 620], "still_changing_in_the_last_cycle": "425 °C", "where_the_film_loses_almost_only_Al,_which_can't_last": "400 °C", "where_the_layer_swings_from_cycle_to_cycle_so_that_the_last_ones'_mean_is_given": "525 to 550 °C", "at_400_°C_where_the_cycles_give_no_growth": {"left_on_each_nm2": {"F*": 17, "AlF3*": 1.2, "Al(N(CH3)2)3F*": 1.1, "Al(N(CH3)2)2F*": 0.051}, "most_limiting_step": "H2* → 2 H*, in the dose and purge of H2. Its barrier on the bare face is 0.84 eV. Made ten times faster both ways, it raises the growth a few cycles later from -3.7e-07 to 0.9, the most of 41 tried that pile up no residue."}}, "optB88-vdW": {"outcomes": {"50 °C": "no growth of RuAl, with solid AlF3 favoured", "75 to 200 °C": "no growth of RuAl, with solid C favoured", "225 to 275 °C": "no growth of RuAl, with solid C favoured; the co-reactant by itself, from the clean face, goes on depositing its own metal", "300 to 350 °C": "no growth of RuAl, with solid AlF3 favoured; the co-reactant by itself, from the clean face, goes on depositing its own metal", "375 to 425 °C": "no growth of RuAl, with solid C favoured; the co-reactant by itself, from the clean face, goes on depositing its own metal", "450 °C": "growth, off the film's composition, with solid C favoured; the co-reactant by itself, from the clean face, goes on depositing its own metal", "475 to 650 °C": "growth, off the film's composition; the co-reactant by itself, from the clean face, goes on depositing its own metal"}, "°C": [100, 150, 250, 350], "Ru in a cycle": [0, 0, 0, 0, 0, 0, 0], "Al in a cycle": [0, 0, 0, 0, -0.055, 0, 0], "Ru from the precursor alone": [0, 0, 0, 0, 0, 0, 0], "atoms from Al(N(CH3)2)3 alone, in one dose after a long exposure of the clean face": [0, 0.016, 0.049, 1.1, 32, 450, 4200], "where_the_film_loses_almost_only_Al,_which_can't_last": "275 to 300 °C", "at_400_°C_where_the_cycles_give_no_growth": {"left_on_each_nm2": {"F*": 18, "Al(N(CH3)2)3F*": 1.5}, "most_limiting_step": "H2* → 2 H*, in the dose and purge of H2. Its barrier on the bare face is 0.91 eV. Made ten times faster both ways, it raises the growth a few cycles later from 3.4e-05 to 1.4, the most of 7 tried that pile up no residue."}}, "RPBE": {"outcomes": {"50 to 125 °C": "no growth of RuAl, with solid AlF3 favoured", "150 °C": "no growth of RuAl, with solid C favoured", "175 to 325 °C": "no growth of RuAl, with solid C favoured; the co-reactant by itself, from the clean face, goes on depositing its own metal", "350 °C": "no growth of RuAl, with solid AlF3 favoured; the co-reactant by itself, from the clean face, goes on depositing its own metal", "375 °C": "growth, off the film's composition; a dose converts or removes nearly all of the main solid within reach, so the amounts may depend on that assumed depth; the co-reactant by itself, from the clean face, goes on depositing its own metal", "400 °C": "the cycles deposit an excess of the co-reactant's metal, off the film's composition; a dose converts or removes nearly all of the main solid within reach, so the amounts may depend on that assumed depth; the co-reactant by itself, from the clean face, goes on depositing its own metal", "425 to 500 °C": "no growth of RuAl; the co-reactant by itself, from the clean face, goes on depositing its own metal", "525 to 650 °C": "growth, off the film's composition; the co-reactant by itself, from the clean face, goes on depositing its own metal"}, "°C": [100, 150, 250, 350], "Ru in a cycle": [0, 0, 0, 0, 0, 0, 6.5], "Al in a cycle": [0, 0, 0, 0, -0.061, 0, 46], "Ru from the precursor alone": [0, 0, 0, 0, 0, 0, 0], "atoms from Al(N(CH3)2)3 alone, in one dose after a long exposure of the clean face": [0, 0.043, 0.2, 1.3, 11, 39, 39], "where_the_film_loses_almost_only_Al,_which_can't_last": "275 to 300 °C", "at_350_°C_where_the_cycles_give_no_growth": {"left_on_each_nm2": {"F*": 17}}}, "rev-vdW-DF2, if every adsorbate crowds every other": {"50 to 225 °C": "no growth of RuAl, with solid AlF3 favoured", "250 to 500 °C": "no growth of RuAl, with solid AlF3 favoured; the co-reactant by itself, from the clean face, goes on depositing its own metal", "525 to 650 °C": "no growth of RuAl; the co-reactant by itself, from the clean face, goes on depositing its own metal"}, "rev-vdW-DF2, if a metal atom can join or leave the film with one halogen, as at a kink": {"50 to 200 °C": "no growth of RuAl, with solid C favoured", "225 to 300 °C": "no growth of RuAl, with solid C favoured; the co-reactant by itself, from the clean face, goes on depositing its own metal", "325 °C": "no growth of RuAl, with solid AlF3 favoured; the co-reactant by itself, from the clean face, goes on depositing its own metal", "350 to 375 °C": "no growth of RuAl, with solid C favoured; the co-reactant by itself, from the clean face, goes on depositing its own metal", "400 to 425 °C": "the cycles deposit an excess of the co-reactant's metal, off the film's composition; a dose converts or removes nearly all of the main solid within reach, so the amounts may depend on that assumed depth; the co-reactant by itself, from the clean face, goes on depositing its own metal", "450 to 650 °C": "growth, off the film's composition; the co-reactant by itself, from the clean face, goes on depositing its own metal"}}, "one_simulated_cycle": {"about": "Only the largest amounts are given.", "doses": [{"dose": "RuF5", "gases_given_off_less_taken_up": {"RuF5(g)": -25, "RuF4(g)": 20, "AlF(g)": 16, "AlF3(g)": 0.56, "CH3(g)": 0.25, "[RuF5]2(g)": -0.13, "N2(g)": 0.0081}, "left_after_its_purge": {"F*": 18, "AlF3*": 4.7}, "change_in_solids": {"Al(s)": -15, "Ru(s)": 3.5, "RuAl(s)": 2.4, "RuAl6(s)": -0.046}}, {"dose": "Al(N(CH3)2)3", "gases_given_off_less_taken_up": {"CH3NCH2(g)": 72000, "AlH(N(CH3)2)2(g)": 63000, "[Al(N(CH3)2)3]2(g)": -27000, "Al(N(CH3)2)3(g)": -14000, "AlH2(N(CH3)2)(g)": 3200, "HN(CH3)2(g)": 2400, "H2(g)": 130}, "left_after_its_purge": {"Al*": 8.6, "CH3*": 1.5}, "change_in_solids": {"Al(s)": 1700, "RuAl6(s)": 5.2, "Ru(s)": -3.5, "RuAl(s)": -2.4, "Ru4Al13(s)": 0.19}}, {"dose": "H2", "gases_given_off_less_taken_up": {"CH3(g)": 0.48, "CH4(g)": 0.38, "H2(g)": 0.1, "C2H2(g)": 0.099, "C2H4(g)": 0.088}, "left_after_its_purge": {"Al*": 8.6, "CH3*": 0.25}, "change_in_solids": {}}]}, "simulated_window_up_to_400_°C": {"rev-vdW-DF2": "none", "r²SCAN+rVV10": "none", "optB88-vdW": "none", "RPBE": "none", "agreement": "No functional has one.", "rev-vdW-DF2, if every adsorbate crowds every other": "none", "rev-vdW-DF2, if a metal atom can join or leave the film with one halogen, as at a kink": "none"}}